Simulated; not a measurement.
{"series": "ZrO2 with n Se on anion sites, in a cell of 32 formula units, stress-free", "what_changes": "the number n", "about": "These values are gathered from the members' own records, and the series may have further members that aren't given here. A pair of members is compared in the methods that have both. The methods disagree on it if two put it in opposite orders, each by more than any stated margin, and it's otherwise too close to tell if one is within that margin. Signs are counted likewise. A percentage is null where the mean size is within the margin. Agreement between methods doesn't show that they're right.", "quantities": [{"quantity": "the monoclinic (P2₁/c) phase's energy over the polar phase's, in meV per formula unit", "methods_and_checks": ["DFT, from structures that the learned potential PET-MAD proposed. Each semilocal functional has its own relaxations, and any other method is a single point on those of r²SCAN+rVV10. The nearest checks against measurements follow, for r²SCAN+rVV10. The tetragonal phase's energy over the monoclinic's at 0 K, against the heats of that change in hot HfO2 and ZrO2: 28% too high on 2 values (mark 30%); the change is 98% off. This missed our marks. Whether the dopants with which one lab found a high remanent polarisation (Y, La, Sr, Ba, Nd, Sm and Er) favour polar over monoclinic HfO2, at 6.25%, more than those with a low one (Al, Ga, In, Mg, Co and Ni): 42 of 42 pairs go the right way. This met our marks. The order within either group wasn't tested. Which way HfO2's phases move with more Y, Sr, Ba, Mg or Ce, against experiment: 5 of 6 go the right way. This met our marks. The wrong one is Mg's."], "members": [{"member": "n = 0 (Zr32O64)", "r²SCAN+rVV10": -34.2, "r²SCAN": -50.4, "PBEsol": -52.7, "LDA": -39.5, "HSE06": -62.7, "RPA@r²SCAN": -39.3}, {"member": "n = 1 (Zr32O63Se)", "r²SCAN+rVV10": -41.7, "r²SCAN": -54.8, "PBEsol": -57.3, "LDA": -46.6, "HSE06": -65.3}, {"member": "n = 2 (Zr32O62Se2)", "r²SCAN+rVV10": -46.7, "r²SCAN": -59.3, "PBEsol": -59.8, "LDA": -50.2, "HSE06": -69.6}, {"member": "n = 4 (Zr32O60Se4)", "r²SCAN+rVV10": -49.3, "r²SCAN": -57.6, "PBEsol": -59.9, "LDA": -53.6, "HSE06": -67.9}], "agreement": {"margin": 2.0, "all methods": {"on_each_member's_sign": {"agree": 4, "disagree": 0}, "on_each_pair's_order": {"agree": 5, "disagree": 0, "too_close_to_tell": 1}}, "r²SCAN against r²SCAN+rVV10": {"on_each_member's_sign": {"agree": 4, "disagree": 0}, "on_each_pair's_order": {"agree": 5, "disagree": 0, "too_close_to_tell": 1}, "mean_difference": -12.5, "mean_absolute_difference_as_percent_of_the_mean_size": 29.2, "mean_absolute_difference_in_changes_between_members_as_percent_of_their_mean_size": 48.1}, "PBEsol against r²SCAN+rVV10": {"on_each_member's_sign": {"agree": 4, "disagree": 0}, "on_each_pair's_order": {"agree": 5, "disagree": 0, "too_close_to_tell": 1}, "mean_difference": -14.4, "mean_absolute_difference_as_percent_of_the_mean_size": 33.6, "mean_absolute_difference_in_changes_between_members_as_percent_of_their_mean_size": 52.1}, "LDA against r²SCAN+rVV10": {"on_each_member's_sign": {"agree": 4, "disagree": 0}, "on_each_pair's_order": {"agree": 6, "disagree": 0}, "mean_difference": -4.5, "mean_absolute_difference_as_percent_of_the_mean_size": 10.5, "mean_absolute_difference_in_changes_between_members_as_percent_of_their_mean_size": 11.9}, "HSE06 against r²SCAN+rVV10": {"on_each_member's_sign": {"agree": 4, "disagree": 0}, "on_each_pair's_order": {"agree": 5, "disagree": 0, "too_close_to_tell": 1}, "mean_difference": -23.4, "mean_absolute_difference_as_percent_of_the_mean_size": 54.5, "mean_absolute_difference_in_changes_between_members_as_percent_of_their_mean_size": 60.4}}}, {"quantity": "the tetragonal (P4₂/nmc) phase's energy over the polar phase's, in meV per formula unit", "methods_and_checks": ["DFT, from structures that the learned potential PET-MAD proposed. Each semilocal functional has its own relaxations, and any other method is a single point on those of r²SCAN+rVV10. The nearest checks against measurements follow, for r²SCAN+rVV10. The tetragonal phase's energy over the monoclinic's at 0 K, against the heats of that change in hot HfO2 and ZrO2: 28% too high on 2 values (mark 30%); the change is 98% off. This missed our marks. Whether the dopants with which one lab found a high remanent polarisation (Y, La, Sr, Ba, Nd, Sm and Er) favour polar over monoclinic HfO2, at 6.25%, more than those with a low one (Al, Ga, In, Mg, Co and Ni): 42 of 42 pairs go the right way. This met our marks. The order within either group wasn't tested. Which way HfO2's phases move with more Y, Sr, Ba, Mg or Ce, against experiment: 5 of 6 go the right way. This met our marks. The wrong one is Mg's."], "members": [{"member": "n = 0 (Zr32O64)", "r²SCAN+rVV10": 26.8, "r²SCAN": 30.4, "PBEsol": 26.0, "LDA": 10.1, "HSE06": 31.7, "RPA@r²SCAN": 24.3}, {"member": "n = 1 (Zr32O63Se)", "r²SCAN+rVV10": 39.2, "r²SCAN": 35.9, "PBEsol": 39.0, "LDA": 34.6, "HSE06": 35.5}, {"member": "n = 2 (Zr32O62Se2)", "note": "Its own record lists a doubt. The cell that is listed as tetragonal is so only on average. It has distorted with the cell's own period, and only 50% of the Hf and Zr that could have eight bonds keep them. An undistorted tetragonal phase would lie higher.", "r²SCAN+rVV10": 25.5, "r²SCAN": 18.4, "PBEsol": 21.8, "LDA": 21.8, "HSE06": 15.7}, {"member": "n = 4 (Zr32O60Se4)", "note": "Its own record lists a doubt. The cell that is listed as tetragonal is so only on average. It has distorted with the cell's own period, and only 31% of the Hf and Zr that could have eight bonds keep them. An undistorted tetragonal phase would lie higher. In PBEsol, the tetragonal phase distorted past our own limits for counting it as that phase. In LDA, the tetragonal phase distorted past our own limits for counting it as that phase.", "r²SCAN+rVV10": 50.9, "r²SCAN": 43.1, "HSE06": 39.3}], "agreement": {"margin": 2.0, "all methods": {"on_each_member's_sign": {"agree": 4, "disagree": 0}, "on_each_pair's_order": {"agree": 5, "disagree": 1}}, "r²SCAN against r²SCAN+rVV10": {"on_each_member's_sign": {"agree": 4, "disagree": 0}, "on_each_pair's_order": {"agree": 5, "disagree": 0, "too_close_to_tell": 1}, "mean_difference": -3.65, "mean_absolute_difference_as_percent_of_the_mean_size": 15.3, "mean_absolute_difference_in_changes_between_members_as_percent_of_their_mean_size": 42.9}, "HSE06 against r²SCAN+rVV10": {"on_each_member's_sign": {"agree": 4, "disagree": 0}, "on_each_pair's_order": {"agree": 5, "disagree": 0, "too_close_to_tell": 1}, "mean_difference": -5.05, "mean_absolute_difference_as_percent_of_the_mean_size": 21.1, "mean_absolute_difference_in_changes_between_members_as_percent_of_their_mean_size": 62.8}, "PBEsol against r²SCAN+rVV10": {"on_each_member's_sign": {"agree": 3, "disagree": 0}, "on_each_pair's_order": {"agree": 2, "disagree": 0, "too_close_to_tell": 1}, "mean_difference": -1.57, "mean_absolute_difference_as_percent_of_the_mean_size": 5.1, "mean_absolute_difference_in_changes_between_members_as_percent_of_their_mean_size": 25.5}, "LDA against r²SCAN+rVV10": {"on_each_member's_sign": {"agree": 3, "disagree": 0}, "on_each_pair's_order": {"agree": 2, "disagree": 0, "too_close_to_tell": 1}, "mean_difference": -8.33, "mean_absolute_difference_as_percent_of_the_mean_size": 27.3, "mean_absolute_difference_in_changes_between_members_as_percent_of_their_mean_size": 94.9}}}, {"quantity": "the polar phase's gap, in eV", "methods_and_checks": ["DFT, from structures that the learned potential PET-MAD proposed. Each semilocal functional has its own relaxations, and any other method is a single point on those of r²SCAN+rVV10. The gap counts a defect's level. The nearest checks against measurements follow. The HSE06 gap, against a film of Hf0.5Zr0.5O2: 6% too high on 1 value (mark 10%). This met our marks."], "members": [{"member": "n = 0 (Zr32O64)", "r²SCAN+rVV10": 4.4, "r²SCAN": 4.4, "PBEsol": 3.87, "LDA": 3.9, "HSE06": 5.52, "G₀W₀@r²SCAN": 5.76}, {"member": "n = 1 (Zr32O63Se)", "r²SCAN+rVV10": 3.23, "r²SCAN": 3.23, "PBEsol": 2.76, "LDA": 2.73, "HSE06": 4.09}, {"member": "n = 2 (Zr32O62Se2)", "r²SCAN+rVV10": 2.35, "r²SCAN": 2.38, "PBEsol": 1.93, "LDA": 1.87, "HSE06": 3.1}, {"member": "n = 4 (Zr32O60Se4)", "r²SCAN+rVV10": 2.51, "r²SCAN": 2.51, "PBEsol": 2.07, "LDA": 2.01, "HSE06": 3.25}], "agreement": {"margin": 0.03, "all methods": {"on_each_member's_sign": {"agree": 4, "disagree": 0}, "on_each_pair's_order": {"agree": 6, "disagree": 0}}, "r²SCAN against r²SCAN+rVV10": {"on_each_member's_sign": {"agree": 4, "disagree": 0}, "on_each_pair's_order": {"agree": 6, "disagree": 0}, "mean_difference": 0.0075, "mean_absolute_difference_as_percent_of_the_mean_size": 0.2, "mean_absolute_difference_in_changes_between_members_as_percent_of_their_mean_size": 1.3}, "PBEsol against r²SCAN+rVV10": {"on_each_member's_sign": {"agree": 4, "disagree": 0}, "on_each_pair's_order": {"agree": 6, "disagree": 0}, "mean_difference": -0.465, "mean_absolute_difference_as_percent_of_the_mean_size": 14.9, "mean_absolute_difference_in_changes_between_members_as_percent_of_their_mean_size": 5.2}, "LDA against r²SCAN+rVV10": {"on_each_member's_sign": {"agree": 4, "disagree": 0}, "on_each_pair's_order": {"agree": 6, "disagree": 0}, "mean_difference": -0.495, "mean_absolute_difference_as_percent_of_the_mean_size": 15.9, "mean_absolute_difference_in_changes_between_members_as_percent_of_their_mean_size": 0.9}, "HSE06 against r²SCAN+rVV10": {"on_each_member's_sign": {"agree": 4, "disagree": 0}, "on_each_pair's_order": {"agree": 6, "disagree": 0}, "mean_difference": 0.867, "mean_absolute_difference_as_percent_of_the_mean_size": 27.8, "mean_absolute_difference_in_changes_between_members_as_percent_of_their_mean_size": 18.2}}}, {"quantity": "the barrier to uniform reversal by the tetragonal structure, in meV per formula unit", "methods_and_checks": ["DFT, from structures that the learned potential PET-MAD proposed. Each semilocal functional has its own relaxations, and any other method is a single point on those of r²SCAN+rVV10. A barrier is its top over the starting state, so it leaves out the larger climb from any lower structure on the way. Barriers have no measured values. The nearest checks against measurements follow, for r²SCAN+rVV10. The steepest slope of a uniform reversal's energy against its polarisation, on the route where it's least, against the coercive fields along c of (111) HfO2 films with Ce, Y or Zr: 7.7 times as large on 5 values (mark 50%). This missed our marks. Films switch by nuclei and moving walls."], "members": [{"member": "n = 0 (Zr32O64)", "r²SCAN+rVV10": 42.2, "r²SCAN": 40.8, "PBEsol": 41.5, "LDA": 39.0, "HSE06": 41.1, "RPA@r²SCAN": 45.6}, {"member": "n = 1 (Zr32O63Se)", "r²SCAN+rVV10": 57.0, "r²SCAN": 53.5, "PBEsol": 60.3, "LDA": 56.3, "HSE06": 49.7}, {"member": "n = 2 (Zr32O62Se2)", "note": "No value, for a reason that its own record gives."}, {"member": "n = 4 (Zr32O60Se4)", "note": "Its own record lists a doubt. In LDA the band by the tetragonal structure turns sharply at its highest image, which thus wasn't climbing when the band ended. So that barrier is only that image's height, and may be no saddle's.", "r²SCAN+rVV10": 194.2, "r²SCAN": 174.9, "PBEsol": 188.5, "LDA": 210.6, "HSE06": 169.5}], "agreement": {"margin": 2.0, "all methods": {"on_each_member's_sign": {"agree": 3, "disagree": 0}, "on_each_pair's_order": {"agree": 3, "disagree": 0}}, "r²SCAN against r²SCAN+rVV10": {"on_each_member's_sign": {"agree": 3, "disagree": 0}, "on_each_pair's_order": {"agree": 3, "disagree": 0}, "mean_difference": -8.07, "mean_absolute_difference_as_percent_of_the_mean_size": 8.2, "mean_absolute_difference_in_changes_between_members_as_percent_of_their_mean_size": 11.8}, "PBEsol against r²SCAN+rVV10": {"on_each_member's_sign": {"agree": 3, "disagree": 0}, "on_each_pair's_order": {"agree": 3, "disagree": 0}, "mean_difference": -1.03, "mean_absolute_difference_as_percent_of_the_mean_size": 3.3, "mean_absolute_difference_in_changes_between_members_as_percent_of_their_mean_size": 5.9}, "LDA against r²SCAN+rVV10": {"on_each_member's_sign": {"agree": 3, "disagree": 0}, "on_each_pair's_order": {"agree": 3, "disagree": 0}, "mean_difference": 4.17, "mean_absolute_difference_as_percent_of_the_mean_size": 6.9, "mean_absolute_difference_in_changes_between_members_as_percent_of_their_mean_size": 12.9}, "HSE06 against r²SCAN+rVV10": {"on_each_member's_sign": {"agree": 3, "disagree": 0}, "on_each_pair's_order": {"agree": 3, "disagree": 0}, "mean_difference": -11.0, "mean_absolute_difference_as_percent_of_the_mean_size": 11.3, "mean_absolute_difference_in_changes_between_members_as_percent_of_their_mean_size": 15.5}}}, {"quantity": "the barrier to uniform reversal across the cation planes, in meV per formula unit", "methods_and_checks": ["DFT, from structures that the learned potential PET-MAD proposed. Each semilocal functional has its own relaxations, and any other method is a single point on those of r²SCAN+rVV10. A barrier is its top over the starting state, so it leaves out the larger climb from any lower structure on the way. Barriers have no measured values. The nearest checks against measurements follow, for r²SCAN+rVV10. The steepest slope of a uniform reversal's energy against its polarisation, on the route where it's least, against the coercive fields along c of (111) HfO2 films with Ce, Y or Zr: 7.7 times as large on 5 values (mark 50%). This missed our marks. Films switch by nuclei and moving walls."], "members": [{"member": "n = 0 (Zr32O64)", "r²SCAN+rVV10": 129.1, "r²SCAN": 142.4, "PBEsol": 134.8, "LDA": 130.7, "HSE06": 163.8, "RPA@r²SCAN": 144.0}, {"member": "n = 1 (Zr32O63Se)", "r²SCAN+rVV10": 109.0, "r²SCAN": 119.8, "PBEsol": 114.0, "LDA": 111.9, "HSE06": 137.9}, {"member": "n = 2 (Zr32O62Se2)", "r²SCAN+rVV10": 77.9, "r²SCAN": 85.1, "PBEsol": 81.9, "LDA": 81.8, "HSE06": 98.6}, {"member": "n = 4 (Zr32O60Se4)", "r²SCAN+rVV10": 66.2, "r²SCAN": 71.5, "PBEsol": 68.7, "LDA": 69.4, "HSE06": 82.3}], "agreement": {"margin": 2.0, "all methods": {"on_each_member's_sign": {"agree": 4, "disagree": 0}, "on_each_pair's_order": {"agree": 6, "disagree": 0}}, "r²SCAN against r²SCAN+rVV10": {"on_each_member's_sign": {"agree": 4, "disagree": 0}, "on_each_pair's_order": {"agree": 6, "disagree": 0}, "mean_difference": 9.15, "mean_absolute_difference_as_percent_of_the_mean_size": 9.6, "mean_absolute_difference_in_changes_between_members_as_percent_of_their_mean_size": 12.6}, "PBEsol against r²SCAN+rVV10": {"on_each_member's_sign": {"agree": 4, "disagree": 0}, "on_each_pair's_order": {"agree": 6, "disagree": 0}, "mean_difference": 4.3, "mean_absolute_difference_as_percent_of_the_mean_size": 4.5, "mean_absolute_difference_in_changes_between_members_as_percent_of_their_mean_size": 4.8}, "LDA against r²SCAN+rVV10": {"on_each_member's_sign": {"agree": 4, "disagree": 0}, "on_each_pair's_order": {"agree": 6, "disagree": 0}, "mean_difference": 2.9, "mean_absolute_difference_as_percent_of_the_mean_size": 3.0, "mean_absolute_difference_in_changes_between_members_as_percent_of_their_mean_size": 3.3}, "HSE06 against r²SCAN+rVV10": {"on_each_member's_sign": {"agree": 4, "disagree": 0}, "on_each_pair's_order": {"agree": 6, "disagree": 0}, "mean_difference": 25.1, "mean_absolute_difference_as_percent_of_the_mean_size": 26.3, "mean_absolute_difference_in_changes_between_members_as_percent_of_their_mean_size": 29.1}}}, {"quantity": "the barrier on the lowest free path found, in meV per formula unit", "methods_and_checks": ["DFT, from structures that the learned potential PET-MAD proposed. Each semilocal functional has its own relaxations, and any other method is a single point on those of r²SCAN+rVV10. A barrier is its top over the starting state, so it leaves out the larger climb from any lower structure on the way. On a free path the rows of atoms needn't reverse in step, so its barrier depends on the cell's size. The main method is r²SCAN+rVV10. The other methods have only the saddle that is highest in the main one. Barriers have no measured values. The nearest checks against measurements follow, for r²SCAN+rVV10. The steepest slope of a uniform reversal's energy against its polarisation, on the route where it's least, against the coercive fields along c of (111) HfO2 films with Ce, Y or Zr: 7.7 times as large on 5 values (mark 50%). This missed our marks. Films switch by nuclei and moving walls."], "members": [{"member": "n = 0 (Zr32O64)", "note": "Its rows are in step at its top.", "r²SCAN+rVV10": 42.2, "r²SCAN": 40.8, "PBEsol": 41.6, "LDA": 38.3, "HSE06": 40.9}, {"member": "n = 1 (Zr32O63Se)", "r²SCAN+rVV10": 37.3, "r²SCAN": 38.3, "PBEsol": 34.7, "LDA": 37.4, "HSE06": 42.2}, {"member": "n = 2 (Zr32O62Se2)", "r²SCAN+rVV10": 24.4, "r²SCAN": 23.4, "PBEsol": 20.7, "LDA": 24.1, "HSE06": 24.9}, {"member": "n = 4 (Zr32O60Se4)", "note": "Not every route had a reversed state to search towards.", "r²SCAN+rVV10": 27.3, "r²SCAN": 28.2, "PBEsol": 25.3, "LDA": 25.2, "HSE06": 30.4}], "agreement": {"margin": 2.0, "all methods": {"on_each_member's_sign": {"agree": 4, "disagree": 0}, "on_each_pair's_order": {"agree": 4, "disagree": 0, "too_close_to_tell": 2}}, "r²SCAN against r²SCAN+rVV10": {"on_each_member's_sign": {"agree": 4, "disagree": 0}, "on_each_pair's_order": {"agree": 6, "disagree": 0}, "mean_difference": -0.125, "mean_absolute_difference_as_percent_of_the_mean_size": 3.3, "mean_absolute_difference_in_changes_between_members_as_percent_of_their_mean_size": 14.4}, "PBEsol against r²SCAN+rVV10": {"on_each_member's_sign": {"agree": 4, "disagree": 0}, "on_each_pair's_order": {"agree": 6, "disagree": 0}, "mean_difference": -2.22, "mean_absolute_difference_as_percent_of_the_mean_size": 6.8, "mean_absolute_difference_in_changes_between_members_as_percent_of_their_mean_size": 15.6}, "LDA against r²SCAN+rVV10": {"on_each_member's_sign": {"agree": 4, "disagree": 0}, "on_each_pair's_order": {"agree": 4, "disagree": 0, "too_close_to_tell": 2}, "mean_difference": -1.55, "mean_absolute_difference_as_percent_of_the_mean_size": 4.9, "mean_absolute_difference_in_changes_between_members_as_percent_of_their_mean_size": 21.8}, "HSE06 against r²SCAN+rVV10": {"on_each_member's_sign": {"agree": 4, "disagree": 0}, "on_each_pair's_order": {"agree": 5, "disagree": 0, "too_close_to_tell": 1}, "mean_difference": 1.8, "mean_absolute_difference_as_percent_of_the_mean_size": 7.5, "mean_absolute_difference_in_changes_between_members_as_percent_of_their_mean_size": 33.4}}}, {"quantity": "the polarisation that reverses by the tetragonal structure, in μC/cm²", "methods_and_checks": ["DFT, from structures that the learned potential PET-MAD proposed. Each semilocal functional has its own relaxations, and any other method is a single point on those of r²SCAN+rVV10. The nearest checks against measurements follow, for r²SCAN+rVV10. The polarisation by the tetragonal route, against spontaneous ones inferred from Y-doped HfO2 films: 12% off on 3 values (mark 20%). This met our marks. That polarisation, against √3 times the remanent one of (111) HfO2 films with Ce, Y or Zr: 2.1 times as large on 5 values (mark 20%); the changes are 46% off; 2 of 2 go the right way. This missed our marks. A remanent value counts only the part of a film that is polar and switches."], "members": [{"member": "n = 0 (Zr32O64)", "r²SCAN+rVV10": 53.7, "r²SCAN": 51.7, "PBEsol": 54.5, "LDA": 56.4}, {"member": "n = 1 (Zr32O63Se)", "r²SCAN+rVV10": 56.2, "r²SCAN": 53.9, "PBEsol": 56.7, "LDA": 58.8}, {"member": "n = 2 (Zr32O62Se2)", "r²SCAN+rVV10": 62.9, "r²SCAN": 60.3, "PBEsol": 62.7, "LDA": 64.9}, {"member": "n = 4 (Zr32O60Se4)", "r²SCAN+rVV10": 61.0, "r²SCAN": 58.7, "PBEsol": 61.5, "LDA": 64.1}], "agreement": {"margin": 0.3, "all methods": {"on_each_member's_sign": {"agree": 4, "disagree": 0}, "on_each_pair's_order": {"agree": 6, "disagree": 0}}, "r²SCAN against r²SCAN+rVV10": {"on_each_member's_sign": {"agree": 4, "disagree": 0}, "on_each_pair's_order": {"agree": 6, "disagree": 0}, "mean_difference": -2.3, "mean_absolute_difference_as_percent_of_the_mean_size": 3.9, "mean_absolute_difference_in_changes_between_members_as_percent_of_their_mean_size": 5.6}, "PBEsol against r²SCAN+rVV10": {"on_each_member's_sign": {"agree": 4, "disagree": 0}, "on_each_pair's_order": {"agree": 6, "disagree": 0}, "mean_difference": 0.4, "mean_absolute_difference_as_percent_of_the_mean_size": 0.9, "mean_absolute_difference_in_changes_between_members_as_percent_of_their_mean_size": 9.3}, "LDA against r²SCAN+rVV10": {"on_each_member's_sign": {"agree": 4, "disagree": 0}, "on_each_pair's_order": {"agree": 6, "disagree": 0}, "mean_difference": 2.6, "mean_absolute_difference_as_percent_of_the_mean_size": 4.4, "mean_absolute_difference_in_changes_between_members_as_percent_of_their_mean_size": 10.5}}}, {"quantity": "the polarisation that reverses across the cation planes, in μC/cm²", "methods_and_checks": ["DFT, from structures that the learned potential PET-MAD proposed. Each semilocal functional has its own relaxations, and any other method is a single point on those of r²SCAN+rVV10. The nearest checks against measurements follow, for r²SCAN+rVV10. The polarisation by the tetragonal route, against spontaneous ones inferred from Y-doped HfO2 films: 12% off on 3 values (mark 20%). This met our marks. That polarisation, against √3 times the remanent one of (111) HfO2 films with Ce, Y or Zr: 2.1 times as large on 5 values (mark 20%); the changes are 46% off; 2 of 2 go the right way. This missed our marks. A remanent value counts only the part of a film that is polar and switches."], "members": [{"member": "n = 0 (Zr32O64)", "r²SCAN+rVV10": 66.5, "r²SCAN": 67.8, "PBEsol": 66.2, "LDA": 66.1}, {"member": "n = 1 (Zr32O63Se)", "r²SCAN+rVV10": 62.9, "r²SCAN": 64.5, "PBEsol": 62.9, "LDA": 62.6}, {"member": "n = 2 (Zr32O62Se2)", "r²SCAN+rVV10": 55.4, "r²SCAN": 57.4, "PBEsol": 56.1, "LDA": 55.7}, {"member": "n = 4 (Zr32O60Se4)", "r²SCAN+rVV10": 55.7, "r²SCAN": 57.4, "PBEsol": 55.8, "LDA": 54.9}], "agreement": {"margin": 0.3, "all methods": {"on_each_member's_sign": {"agree": 4, "disagree": 0}, "on_each_pair's_order": {"agree": 5, "disagree": 0, "too_close_to_tell": 1}}, "r²SCAN against r²SCAN+rVV10": {"on_each_member's_sign": {"agree": 4, "disagree": 0}, "on_each_pair's_order": {"agree": 5, "disagree": 0, "too_close_to_tell": 1}, "mean_difference": 1.65, "mean_absolute_difference_as_percent_of_the_mean_size": 2.7, "mean_absolute_difference_in_changes_between_members_as_percent_of_their_mean_size": 5.4}, "PBEsol against r²SCAN+rVV10": {"on_each_member's_sign": {"agree": 4, "disagree": 0}, "on_each_pair's_order": {"agree": 5, "disagree": 0, "too_close_to_tell": 1}, "mean_difference": 0.125, "mean_absolute_difference_as_percent_of_the_mean_size": 0.5, "mean_absolute_difference_in_changes_between_members_as_percent_of_their_mean_size": 7.7}, "LDA against r²SCAN+rVV10": {"on_each_member's_sign": {"agree": 4, "disagree": 0}, "on_each_pair's_order": {"agree": 5, "disagree": 0, "too_close_to_tell": 1}, "mean_difference": -0.3, "mean_absolute_difference_as_percent_of_the_mean_size": 0.7, "mean_absolute_difference_in_changes_between_members_as_percent_of_their_mean_size": 8.4}}}]}